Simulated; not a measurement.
{"formula": "Cs3YAc2S6", "space_group": "C2/m", "property": "refractive index and optical absorption", "method": {"name": "r²SCAN+rVV10 by independent particles, moved to HSE06's gap, without excitons, local fields, phonons or spin–orbit coupling", "program": "dft", "known_error": "In our tests on 54 crystals with direct gaps over 1.2 eV, it missed the refractive index measured below the gap by 3% on average, while Abbe numbers were about a quarter too high, and absorption near the edge was often only half the measured."}, "notes": ["The onsets share the error of HSE06's gap. In our tests on 150 semiconductors to which it gave 1 to 4 eV, HSE06 missed the measured gap by 0.3 eV on average, and was up to about 1 eV too narrow in ionic ones.", "Coordinates of k are in the reciprocal axes of the conventional cell.", "The remaining notes are on the crystal's structure and ground state.", "The gap in r²SCAN+rVV10 is typically 20 to 30% too narrow, by our tests."], "caution": "Some of these results are doubtful; see the notes after them.", "values": {"refractive_index_at_long_wavelengths": 2.1, "electronic_permittivity": 4.4, "refractive_index_at_589_nm": 2.19, "refractive_index_at_589_nm_by_polarisation": {"perpendicular to the ab plane": 2.14, "along b": 2.21, "along a": 2.21}, "birefringence_at_long_wavelengths": 0.059, "birefringence_at_589_nm": 0.073, "abbe_number": 17, "onset_of_direct_absorption_at_1_per_μm_eV": 3.58, "onset_above_band_gap_eV": 0.16, "onset_of_direct_absorption_at_10_per_μm_eV": 3.85, "direct_absorption_at_589_nm_per_μm": 0, "efficiency_of_an_ideal_solar_cell_0.5_μm_thick_by_direct_absorption_percent": 0.9}, "structure": {"cell": {"a": 7.489, "b": 12.966, "c": 8.43, "beta": 107.23}, "sites": [["Cs", "2a", 0, 0, 0], ["Cs", "4g", 0, 0.3312, 0], ["Y", "2d", 0, 0.5, 0.5], ["Ac", "4h", 0, 0.1665, 0.5], ["S", "4i", 0.2502, 0, 0.6912], ["S", "8j", 0.2201, 0.3432, 0.6899]], "relaxed_in": "r²SCAN+rVV10", "starting_structure": "a calculated one from the Alexandria database"}, "ground_state": {"method": "r²SCAN+rVV10", "program": "dft", "energy_above_hull_meV_per_atom": 16, "magnetic_order": "none"}, "notes_on_the_results": {"notes": ["Every transition is moved up by 0.63 eV, which makes the least direct gap 3.54 eV, as in HSE06. The band gap in HSE06 is 3.42 eV, and without phonons nothing is absorbed between the two.", "The transition across r²SCAN+rVV10's least direct gap, at a point near k = (0.53, 0.36, −0.48), is weak: its Kane energy 2|p|²/m is 0.07 eV, as a mean over polarisations. The first transition at that point whose mean Kane energy is 1 eV or more lies 0.09 eV higher.", "The polarisations' onsets lie close together: their spread, from where one reaches 1 per μm to where all do, is 0.03 eV.", "Up to 11 eV, the mean ε₂, smoothed by 0.1 eV, has peaks of 3.9 at 5.2 eV and 7.2 at 7.6 eV.", "Spin–orbit coupling, which is left out, narrows the least direct gap by 0.10 eV, and may move the onsets by as much."]}, "run_times": {"this_property": ["HSE06 single point with band energies (12 atoms, 3×3×3 k-mesh, bands at 8 k-points): 21 s on 32 vCPUs (Intel Xeon).", "r²SCAN+rVV10 single point with independent-particle optics, 2 runs (12 atoms, 48 k-points): 99 s (1 k-point for the optics, 57 empty bands) and 21 min (97 empty bands, k·p interpolation between the k-points) on 4 vCPUs (Intel Xeon).", "Together these used 1.7 vCPU-hours."]}}